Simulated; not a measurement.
{"formula": "Lu2CoAl3", "space_group": "P6_3/mmc", "property": "altermagnetism and spin splitting", "method": {"name": "r²SCAN", "program": "dft", "known_error": "Its classing of a given order agreed with a second analysis for all 137 antiferromagnets in our tests, so it is as sure as the calculated order and structure."}, "notes": ["The remaining notes are on the crystal's structure and ground state.", "r²SCAN can give a metal moments that are too large, or that the real one lacks, and can choose the wrong order."], "caution": "The crystal's structure or ground state is in some doubt; see the notes after the results.", "values": {"is_altermagnet": false, "largest_spin_moment_within_a_sphere_μB": 1.11, "best_other_order_less_best_altermagnet_meV_per_magnetic_atom": -31}, "structure": {"cell": {"a": 5.376, "c": 8.494}, "sites": [["Lu", "4f", "1/3", "2/3", 0.0576], ["Co", "2a", 0, 0, 0], ["Al", "6h", 0.8361, 0.6722, 0.25]], "relaxed_in": "r²SCAN", "starting_structure": "a calculated one from the Materials Project"}, "ground_state": {"method": "r²SCAN", "program": "dft", "energy_above_hull_meV_per_atom": 0, "magnetic_order": "antiferromagnetic"}, "notes_on_the_results": {"notes": ["In the calculated order, spins are opposed in all of the Co–Co pairs at 4.25 Å and in 2/3 at 5.38 Å. The real crystal's pattern can be another.", "It isn't an altermagnet, since a translation takes one spin's atoms to the other's, which makes the two spins' bands the same at every k-point. Of the orders that were searched, the best altermagnet lies 31 meV per Co higher. That compares the best order of each sort on the structure and k-points of the search's rougher runs, and so leaves out what each gains by relaxing.", "The remaining notes are on the crystal's structure and ground state.", "Learned potentials relaxed some other structures of this formula and put them higher, and DFT didn't calculate them, so one may still be lower.", "A non-collinear magnetic order, of which none was calculated, is likely to be lower.", "In its magnetic order, a distortion strains the crystal by up to 0.2%, which is averaged out in the structure that is given."]}}